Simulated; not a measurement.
{"formula": "Nb3ICl7", "space_group": "P3m1", "property": "band gap and magnetic moments under pressure", "method": {"name": "r²SCAN+rVV10, from cells of slightly less and more volume with the shape and atoms relaxed, at 0 K", "program": "dft", "known_error": "In our tests of r²SCAN on nine mostly stiff crystals without moments, the gap's dE/d ln V was on average 1.0 eV from the measured one and its dE/dP 7 meV per GPa, though a soft crystal's error per GPa can be many times that, and those tests say nothing of a magnet's slopes."}, "notes": ["Its molecules, chains or layers are only weakly bound to one another, so the modulus, and any slope per GPa, is rough.", "The slopes leave out spin–orbit coupling, which can change them.", "The remaining notes are on the crystal's structure and ground state.", "r²SCAN+rVV10 can choose the wrong magnetic order, or give one to a crystal that really has none."], "caution": "Some of these results are doubtful; see the notes after them.", "values": {"gap_slope_with_pressure_meV_per_GPa": 14.4, "gap_slope_with_log_volume_eV": -0.24, "least_direct_gap_slope_with_log_volume_eV": 0.33, "log_moment_slope_with_log_volume": 0.26, "hydrostatic_bulk_modulus_GPa": 16.9}, "structure": {"cell": {"a": 6.828, "c": 6.824}, "sites": [["Nb", "3d", 0.1386, 0.8614, 0], ["I", "1a", 0, 0, 0.3216], ["Cl", "1b", "1/3", "2/3", 0.798], ["Cl", "3d", 0.5012, 0.4988, 0.1919], ["Cl", "3d", 0.8342, 0.1658, 0.762]], "relaxed_in": "r²SCAN+rVV10", "starting_structure": "a calculated one from the Alexandria database"}, "ground_state": {"method": "r²SCAN+rVV10", "program": "dft", "energy_above_hull_meV_per_atom": 15, "band_gap_eV": 0.49, "band_gap_with_spin_orbit_eV": 0.48, "magnetic_order": "antiferromagnetic"}, "notes_on_the_results": {"notes": ["With 2% less and more volume (steps of 0.02 in ln V), and the shape and atoms relaxed, in the same magnetic order, the pressure changes by +0.37 and −0.30 GPa, which is a bulk modulus of 16.9 GPa. Each 1% of volume changes a by 0.11% and c by 0.77%.", "The r²SCAN+rVV10 gap changes by +6 meV when squeezed and by −4 meV when stretched, so dE/d ln V is −0.24 eV and dE/dP is 14.4 meV per GPa.", "The least direct gap changes by −7 meV when squeezed and by +6 meV when stretched, so its dE/d ln V is 0.33 eV and its dE/dP is −19.5 meV per GPa.", "The integral of the spin density's size, which is 0.11 μB per atom, changes by −0.51% when squeezed and by +0.51% when stretched, so d ln m/d ln V is 0.26.", "A slope of under 1 eV in the volume is within the method's error, so even its sign is unsure.", "The remaining notes are on the crystal's structure and ground state.", "In r²SCAN+rVV10, a gap as narrow as this crystal's is often half the real one, or less."]}, "run_times": {"this_property": ["r²SCAN+rVV10 relaxation in a fixed cell, 5 runs (22 atoms, 72 k-points, spin-polarised): from 16 s (3 steps) to 62 s (5 steps) on 16 vCPUs, summing to 3.1 min.", "r²SCAN+rVV10 single point with band energies, 3 runs (22 atoms, 72 k-points, bands at 44 k-points, spin-polarised): 41 to 62 s each on 16 vCPUs (Intel Xeon), summing to 2.7 min.", "Together these used 92 vCPU-minutes."]}}